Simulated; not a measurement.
{"formula": "LaSb", "space_group": "Fm-3m", "property": "phonon-limited electrical resistivity", "method": {"name": "Harmonic phonons and their coupling to the electrons by linear response in PBEsol, with spin–orbit coupling, and then the Boltzmann equation, whose result our own script scales to the converged plasma energy", "program": "our DFT code", "known_error": "In our tests on 16 heavy metals it gave 0.6 to 1.3 times the measured resistivities, and typically 0.85 times."}, "notes": ["The mesh of phonons stands for a supercell 14 Å wide. The electrons' smearing of 0.4 eV, with which the phonons were calculated, can hide a weak charge-density wave. For the sums over the Fermi surface, the phonons and their coupling were interpolated onto a much denser mesh.", "In our tests on 19 superconductors, which were without spin–orbit coupling, λ in PBEsol missed the value inferred from experiment by a factor of 1.4 on average.", "It's in PBEsol since our DFT code's linear response in r²SCAN doesn't take spin–orbit coupling."], "caution": "Some of these results are doubtful; see the notes after them.", "values": {"resistivity_300K_microohm_cm": 44, "resistivity_rise_300K_percent_per_K": 0.35, "resistivity_77K_microohm_cm": 8.0, "resistivity_of_8nm_wire_along_best_of_three_axes_300K_microohm_cm": null, "current_weighted_mean_free_path_300K_nm": 23, "drude_lifetime_300K_fs": 43, "electronic_thermal_conductivity_by_wiedemann_franz_300K_W_per_m_K": 17, "plasma_energy_eV": 1.6, "root_mean_square_fermi_speed_1e6_m_per_s": 0.47, "states_of_both_spins_at_fermi_level_per_eV_per_atom": 0.15, "electron_phonon_coupling_lambda": 0.09, "transport_electron_phonon_coupling": 0.1, "phonon_energy_below_which_half_of_the_transport_coupling_lies_meV": 16, "phonon_energy_below_which_half_of_the_resistivity_at_77K_lies_meV": 16}, "structure": {"cell": {"a": 6.532}, "sites": [["La", "4a", 0, 0, 0], ["Sb", "4b", 0.5, 0.5, 0.5]], "relaxed_in": "r²SCAN+rVV10", "starting_structure": "a measured one from the Crystallography Open Database"}, "ground_state": {"method": "r²SCAN+rVV10", "program": "our DFT code", "energy_above_hull_meV_per_atom": 0, "magnetic_order": "none"}, "repeats": [{"of": "the Boltzmann equation for a metal", "report": ["Where the record gives no value, any figure that this repeat has for it isn't a value either.", "Resistivity: ABINIT couldn't repeat it. The repeat isn't set up for spin–orbit coupling."]}], "notes_on_the_results": {"notes": ["The ground state is a semimetal, whose bands overlap by under 0.5 eV, so the values depend strongly on where the functional puts the bands' edges. Two such crystals that we compared with measurements got only about a third of their measured resistivities.", "The values aren't for the structure given, but for the one to which it relaxes again in PBEsol without dispersion forces or spin–orbit coupling, where its volume is 3.6% smaller.", "In μΩ cm, the resistivity is 1207 times the transport coupling, λ_tr, over the square of the plasma energy in eV, times 0.97 for how fully 300 K excites the phonons, and times 0.99 for the rest: the current favours the states that scatter least, and the bands change within kT of the Fermi level. The rise with temperature and the value at 77 K are by Ziman's formula, which at 77 K lay 10 to 80% above the full Boltzmann equation in our tests.", "A square wire 8 nm wide along an edge of the cubic cell would have 126 μΩ cm, if its walls scatter every electron diffusely. That isn't converged, so it isn't among the values.", "The mean free path isn't scaled to the converged plasma energy, and its convergence with the mesh for the Fermi surface wasn't checked. With an eighth of the points on the mesh for the Fermi surface, the resistivity comes out 9% lower, and the wire's differs by 37%. That is usually mostly the coarser mesh's own error, and no error bar. The full mesh's density of states is within 3% of the converged one. The phonons' own mesh wasn't refined. The phonons were calculated directly at none of the wavevectors that would double the primitive cell, so an instability there could be missed.", "The remaining notes are on the crystal's structure and ground state.", "Spin–orbit coupling takes the ground state's density of states at the Fermi level from 0.07 to 0.10 per eV per atom."]}, "run_times": {"this_property": ["Our DFT code, PBEsol single point (2 atoms, 5×5×5 k-mesh): 4 s on 4 vCPUs (AMD EPYC).", "Our DFT code, PBEsol relaxation, 2 runs (2 atoms): 7 s (11×11×11 k-mesh, 4 steps) and 7 s (15×15×15 k-mesh, 3 steps) on 4 vCPUs (AMD EPYC).", "Our DFT code, PBEsol+SOC DFPT electron–phonon coupling with its ground state, Boltzmann resistivity and Eliashberg equations (2 atoms, 9×9×9 k-mesh, 3×3×3 q-mesh, 26×26×26 fine k- and q-mesh): 7.3 min on 16 vCPUs (AMD EPYC).", "Together these used 2.0 vCPU-hours."]}}